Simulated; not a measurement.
{"film": "amorphous In–Ga oxide (In:Ga = 2:1)", "defect": "one added H", "method": "Plane-wave PAW DFT in VASP 6.6.1, with the potentials In_d, Ga_d_GW, Zn, O and H, at 450 eV, in a periodic amorphous cell of about 72 metal atoms, made self-consistent at the one k-point (¼, ¼, ¼). Each run begins with a rough one in PBEsol, which in a charged cell gives a BRMIX warning, as it starts from neutral atoms. Every run is a single point at a structure that r²SCAN relaxed in our DFT code, in a cell that a learned potential had quenched. A defect's structure is a minimum from a search about one site. It needn't be the lowest there, nor its charge the stable one. The cell has one defect for about 100 O, and a uniform background cancels any charge. Its O are matched to the perfect film's by the least movement, which also names any vacant site, and a distance from the defect is from the nearest of that site and its H. r²SCAN and LAK are meta-GGAs, and HSE06 is a screened hybrid. A shift is a core electron's binding energy, as XPS sees it, less its element's mean in the perfect cell. An initial-state shift has no hole, and is that of the depth of r²SCAN's 1s level, for the metals too. A shift with the hole comes from the cost in total energy of taking an electron from one atom's O 1s, In 3d, Ga 2p or Zn 2p shell and out of the cell, while the valence electrons relax, without spin, and the atoms and the other core electrons are held. That cost less the 1s level's depth is set against its mean over eight O, or two atoms of that metal, drawn at random from the perfect cell, and the difference is added to the initial-state shift. A defect's cell is aligned with the perfect one on the levels of the half of the atoms that lie furthest from the defect. The atoms described are any hydroxyl's O, the nearest metal to any H on metal and, where electrons are trapped, the nearby metal or pair of metals whose spheres gain most s electrons in r²SCAN. Beside an H, those must also match the metals that hold the electrons in our DFT code. If that leaves no O or no metal, the most changed one is added, which is that within 4 Å whose 1s level the defect moves most, up or down. In, Ga and Zn count as bonded to O within 2.65, 2.35 and 2.5 Å, and to H within 2.45, 2.2 and 2.25, and H to O within 1.3.", "film's_making": "The film is modelled by 8 cubic, periodic and stoichiometric cells of 180 atoms, with no surface and no hydrogen of their own. A learned potential cooled each from a melt, at 10 K/ps from 1,900 to 700 K, at no pressure. r²SCAN relaxed the cells to zero pressure, though a cube keeps a shear stress of about 1 GPa, and aged them: it put a vacancy (neutral, and +2) or a proton at each O, or a hydride beside each metal atom, relaxed, undid that and relaxed again, and kept any form that was over 0.04 eV lower with no O–O or metal–metal bond. A wider search can still find lower ones. A sputtered or ALD film isn't made so, and its structure may differ.", "known_errors": "An initial-state shift can have the wrong sign beside a defect: in our first 450 or so defects, r²SCAN's hole added 0.4 to 1.0 eV at a hydroxyl, and took 0.3 to 1.0 eV from a metal with trapped electrons, 0.2 ± 0.1 from a hydride's metal and 0.1 ± 0.2 from an O beside a vacancy. Beside a charged defect that was alone, with no free carriers, the shifts would be roughly 0.2 eV higher for each positive charge and lower for each negative one, which can be 100% of them, and that isn't added. The few drawn atoms leave the zero of the shifts with a hole unsure by about 0.04 eV, or 8% of a shift of 0.5 eV. In five defects' cells, a cutoff of 600 eV or four k-points moved r²SCAN's shifts by at most 0.01 eV, or 2% of their mean size. Between gases, such shifts were within about 5% of those of PySCF with all electrons, though each metal had only two or three gases. No larger cell was tried, and no second code has repeated a film.", "lab_check": "Against hydroxyls' measured O 1s shifts in eight crystalline hydroxides and oxyhydroxides, r²SCAN's were 14% (0.16 eV) off on average, mostly too small, which passes our bar of 25%. LAK's and HSE06's were 12% off. In amorphous InGaZnO₄, ZnGa₂O₄ and ZnAl₂O₄, seven separations of O 1s from a metal's line, less the same in that metal's own oxide, were 92% (0.23 eV) off in r²SCAN, which misses that bar, though the sources themselves scatter by 0.1 to 0.3 eV. The shifts of metal–metal bonds in GaSe and InSe had the right sign and were 33% too small, but are too few for a test. No shift at a vacancy or a hydride was checked.", "series": "XPS shifts: added H atoms in amorphous In–Ga oxide (In:Ga = 2:1)", "cell": {"name": "cell 3, site 146", "atoms_with_no_defect": "In48 Ga24 O108", "side_Å": 13.19, "film's_density_g/cm³": 6.44}, "charge": "−1", "hydrogen_is": "a hydroxyl", "atoms_within_4_Å_of_the_defect_or_described_below,_by_their_numbers_in_this_cell,_xyz_in_Å": "H 180: 0.00 0.00 0.00; O 90: -0.89 -0.15 -0.38; O 86: 1.83 -0.62 0.47; O 89: -0.56 0.43 2.34; Ga 64: -1.96 -0.47 1.57; In 8: -1.17 -2.29 -0.72; In 47: 2.04 -0.91 -1.60; In 42: -2.13 1.65 -0.83; O 72: -0.84 -2.24 1.55; O 131: 1.54 2.38 0.88; O 99: 2.20 1.20 -1.63; O 79: 0.93 -2.69 -1.00; Ga 52: 2.71 0.91 1.00; O 170: -0.65 1.87 -2.43; In 41: 1.40 -2.59 1.32; In 21: 0.82 2.89 -1.24; O 146: -0.95 3.12 0.22; O 176: -2.92 1.12 1.11; In 0: -0.30 2.51 2.27; O 144: -2.98 -1.68 0.36; In 7: 0.70 -0.37 3.75; O 137: 1.13 -1.14 -3.59; O 109: 2.74 0.39 2.80", "about_this_form": ["In r²SCAN this form's highest filled level lies over the conduction edge or within 0.3 eV of it, so in a larger cell the band may take its electrons.", "Its H is bonded as at charge +1, and metals nearby trap the two further electrons. Except in Ga-rich films with no In, such forms nearly always lie over their site's form at +1 in HSE06, even with the Fermi level at the conduction edge."], "atoms": [{"line": "O 1s of atom 90", "is": "a hydroxyl's O", "neighbours_(and_how_many_O_each_metal_has)": "In at 2.19 Å (6 O), In at 2.23 Å (6 O), Ga at 2.24 Å (6 O); H at 0.981 Å", "from_the_defect_Å": 0.98, "in_the_perfect_film": "Ga at 2.01 Å (6 O), In at 2.07 Å (6 O), In at 2.11 Å (6 O)", "moved_from_there_Å": 0.1, "initial-state_shift_in_r²SCAN_eV": 0.9, "of_which_the_change_from_the_perfect_film_eV": 1.44, "shift_with_the_hole_eV": {"r²SCAN": 1.62, "LAK": 1.77, "HSE06": 1.61}}, {"line": "In 3d of atom 0", "is": "a metal with a share of the trapped electrons", "neighbours": "O at 2.09, 2.23, 2.31 and 2.49 Å; nearest metal Ga at 3.34 Å", "from_the_defect_Å": 3.39, "in_the_perfect_film": "O at 2.08, 2.13, 2.19, 2.20, 2.36 and 2.41 Å; nearest metal Ga at 3.10 Å", "moved_from_there_Å": 0.12, "s_electrons_gained_in_r²SCAN": 0.2, "initial-state_shift_in_r²SCAN_eV": 0.41, "of_which_the_change_from_the_perfect_film_eV": 0.37, "shift_with_the_hole_eV": {"r²SCAN": -1.06, "LAK": -1.11, "HSE06": -1.29}}], "other_atoms_within_4_Å": {"columns": "the atom (and its neighbours), its distance from the defect in Å, its initial-state shift in r²SCAN, and the change in that from the perfect film, in eV", "rows": ["O 86 (In2Ga) 1.99 -0.09 0.19", "O 89 (In2Ga) 2.45 -0.24 0.01", "Ga 64 (6 O) 2.55 -0.04 0.26", "In 8 (6 O) 2.67 0.23 0.05", "In 47 (5 O) 2.75 -0.20 0.11", "In 42 (6 O) 2.82 -0.02 0.40", "O 72 (In2Ga2, was In3Ga2) 2.85 0.03 -0.10", "O 131 (In3Ga) 2.97 0.22 0.07", "O 99 (In2Ga) 2.99 -0.09 -0.04", "O 79 (In5) 3.02 0.10 -0.05", "Ga 52 (4 O) 3.03 0.17 0.17", "O 170 (In4) 3.13 0.19 -0.14", "In 41 (6 O) 3.23 0.11 -0.09", "In 21 (7 O, was 6 O) 3.25 0.33 0.01", "O 146 (In4) 3.27 0.16 0.20", "O 176 (InGa2) 3.32 -0.21 0.37", "O 144 (In2Ga2) 3.44 0.19 0.00", "In 7 (5 O) 3.84 0.39 -0.12", "O 137 (In4) 3.93 0.36 -0.10", "O 109 (InGa2) 3.94 -0.18 -0.05"]}, "initial-state_shifts_in_r²SCAN_of_the_cell's_107_O_other_than_a_hydroxyl's": {"mean_change_from_the_perfect_film_of_the_12_within_4_Å_eV": 0.03, "greatest_eV": {"here": 1.12, "at_the_same_sites_in_the_perfect_film": 1.18}, "number_over_+0.8_eV": {"here": 2, "at_the_same_sites_in_the_perfect_film": 4}}, "rough_addition_to_the_shifts_beside_the_defect_if_it_were_alone,_with_no_background_or_free_carriers,_as_a_point_charge_in_the_film's_calculated_static_permittivity_eV": -0.17, "mean_seconds_for_one_hole_on_16_vCPUs,_with_the_last_two_starting_from_r²SCAN's_orbitals": {"the start in PBEsol": 346, "r²SCAN": 524, "LAK": 688, "HSE06": 3324}, "run_times": ["r²SCAN ground state, with core levels and field gradients, in VASP, 2 runs (180 to 181 atoms): 692 to 1,109 s each on 16 vCPUs (AMD EPYC).", "single points with a core hole in r²SCAN, then LAK, then HSE06, in VASP, 2 runs (181 atoms): 4,190 to 5,578 s each on 16 vCPUs (AMD EPYC).", "LAK ground state, with core levels and field gradients, in VASP (181 atoms): 886 s on 16 vCPUs (AMD EPYC).", "HSE06 ground state, with core levels and field gradients, in VASP (181 atoms): 3,912 s on 16 vCPUs (Intel Xeon)."]}